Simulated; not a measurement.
{"formula": "Ca5(PO4)3Cl", "space_group": "P6_3/m", "property": "lattice thermal conductivity", "of": {"temperature_K": 300}, "method": {"name": "harmonic phonons by finite displacements in r²SCAN", "program": "Our DFT code for the forces and phonopy 4.13 for the interpolation, with our own scripts for the force constants and sums", "known_error": "In our tests of r²SCAN, 11 of 136 crystals with a measured structure had an imaginary mode, and in 7 crystals whose lowest mode was at 20i to 73i cm⁻¹, VASP's lay within 9 cm⁻¹ of it."}, "notes": ["The remaining notes are on the crystal's structure and ground state.", "The gap in r²SCAN is typically 20 to 30% too narrow, by our tests."], "values": {"conductivity_W_per_m_K": null}, "structure": {"cell": {"a": 9.709, "c": 6.674}, "sites": [["Ca", "4f", "1/3", "2/3", 0.0046], ["Ca", "6h", 0.2627, 0.0167, 0.25], ["P", "6h", 0.4121, 0.3792, 0.25], ["O", "6h", 0.1458, 0.6472, 0.25], ["O", "6h", 0.5344, 0.131, 0.25], ["O", "12i", 0.0855, 0.3554, 0.5644], ["Cl", "2b", 0, 0, 0]], "relaxed_in": "r²SCAN", "starting_structure": "a calculated one from the Materials Project"}, "ground_state": {"method": "r²SCAN", "program": "our DFT code", "energy_above_hull_meV_per_atom": 0, "magnetic_order": "none"}, "notes_on_the_results": {"notes": ["No conductivity was calculated, since the Boltzmann equation needs every phonon to be real.", "There are imaginary modes at 1 of the 4 wavevectors that were calculated. The lowest calculated mode is 17i cm⁻¹ at M. It has 79% of its kinetic energy on Cl and 16% on O, and moves the atoms mostly along c. Cl moves furthest. So the crystal would probably distort at 0 K, unless zero-point motion prevents it. Heat can make such a structure stable, which harmonic phonons can't show."]}, "run_times": {"this_property": ["Our DFT code, r²SCAN single point, 109 runs: from 15 s (42 atoms, 48 k-points) to 1.7 min (84 atoms, 24 k-points) on 16 vCPUs, summing to 88 min.", "Our DFT code, r²SCAN DFPT permittivity and Born charges with their ground state (42 atoms, 36 k-points, further k-points of its own for the field's response): 39 s on 16 vCPUs (AMD EPYC).", "phonopy, phonon spectrum and thermal properties from given force constants (42 atoms): 13 s on 4 vCPUs (AMD EPYC).", "phonopy, phonon density of states from given force constants (42 atoms): 6 s on 4 vCPUs (AMD EPYC).", "Together these used 24 vCPU-hours."]}}